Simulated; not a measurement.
{"formula": "SrSnCl4", "space_group": "I-4m2", "property": "effective masses", "method": {"name": "r²SCAN+rVV10 without spin–orbit coupling or phonons, as the bare bands' conductivity masses, averaged over each edge's carriers at 300 K", "program": "The DFT code and BoltzTraP2 26.3.1", "known_error": "In our tests against HSE06 with spin–orbit coupling, r²SCAN's mean masses were 8% off for the electrons of 12 semiconductors and 13% off for the holes of nine, which were mostly too light."}, "notes": ["A carrier's mass is the harmonic mean over directions.", "The distance to the next band is the least at one k-point, among the states within 0.1 eV of the edge.", "Spin–orbit coupling on its heavy atoms can change the masses markedly.", "Values are capped at 50 mₑ. A heavier mass is only rough, and the interpolation's noise can make it far too light.", "Coordinates of k are in the reciprocal axes of the conventional cell.", "The remaining notes are on the crystal's structure and ground state.", "The gap of a halide in r²SCAN+rVV10 is typically 25 to 35% too narrow, by our tests.", "With spin–orbit coupling a gap in r²SCAN+rVV10 is usually too narrow, so it needn't be nearer the real one than the gap without."], "values": {"electron_mass_mₑ": 0.49, "electron_masses_by_direction_mₑ": {"in the ab plane": 0.33, "along c": 12}, "electron_density_of_states_mass_mₑ": 1.4, "effective_density_of_conduction_states_at_300_K_per_cm3": 4.2e+19, "conduction_bottom_at": "zone-boundary point k = (0.5, 0.5, 0)", "distance_to_the_next_conduction_band_eV": 0.0, "hole_mass_mₑ": 0.33, "hole_masses_by_direction_mₑ": {"in the ab plane": 0.22, "along c": "over 50"}, "hole_density_of_states_mass_mₑ": 1.1, "effective_density_of_valence_states_at_300_K_per_cm3": 3.1e+19, "valence_top_at": "zone-boundary point k = (0.5, 0.5, 0)", "distance_to_the_next_valence_band_eV": 2.16}, "structure": {"cell": {"a": 5.652, "c": 12.87}, "sites": [["Sr", "2a", 0, 0, 0], ["Sn", "2c", 0, 0.5, 0.25], ["Cl", "4e", 0, 0, 0.226], ["Cl", "4f", 0, 0.5, 0.0304]], "relaxed_in": "r²SCAN+rVV10", "starting_structure": "a calculated one from the Alexandria database"}, "ground_state": {"method": "r²SCAN+rVV10", "program": "dft", "energy_above_hull_meV_per_atom": 112, "magnetic_order": "none"}, "notes_on_the_results": {"notes": ["Holes, whose edge lies at the zone-boundary point k = (0.5, 0.5, 0): 0.22 mₑ in the ab plane and 150 along c, with a harmonic mean of 0.33. Their density-of-states mass, with all bands and valleys, is 1.14 mₑ. At the edge's own wavevector, the next band lies 2.26 eV lower. Among the states within 0.1 eV of the edge, that vertical distance falls to about 2.16 eV."]}, "run_times": {"this_property": ["r²SCAN+rVV10 single point with band energies, 3 runs (6 atoms, 75 k-points): from 10 s (bands at 34 k-points) to 21 s (bands at 88 k-points) on 4 vCPUs (Intel Xeon), summing to 41 s.", "r²SCAN+rVV10 single point with band energies, 4 runs (6 atoms, 75 k-points): from 5 s (bands at 252 k-points) to 15 s (bands at 320 k-points) on 16 vCPUs (Intel Xeon), summing to 43 s.", "BoltzTraP2, band interpolation and Boltzmann transport (6 atoms, 3 bands, 599 irreducible k-points): 21 s on 4 vCPUs (AMD EPYC).", "Together these used 16 vCPU-minutes."]}}